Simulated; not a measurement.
{"formula": "Cu2MgSiS4", "space_group": "Pmn2_1", "property": "relaxed structure and ground state", "method": {"name": "vdW-DF-cx", "program": "VASP 6.6.1", "in_general": "The crystal is relaxed with density functional theory in VASP, a plane-wave PAW code, using vdW-DF-cx, a nonlocal van der Waals functional, with spin. DFT starts from a learned potential's guess (PET-MAD or PET-OMat) where that lies near the starting structure, and from the starting structure too where the guess goes far. A few collinear magnetic orders are tried wherever a moment survives, and the relaxation keeps the starting symmetry unless such an order lowers it. All this is at 0 K, for perfectly ordered crystals, without zero-point energy, spin–orbit coupling or a Hubbard U. VASP gives the energies, forces and stresses, and our own optimiser moves the atoms and the cell, with the stress corrected for the finite cutoff."}, "structure": {"cell": {"a": 7.548, "b": 6.379, "c": 6.165}, "sites": [["Cu", "4b", 0.2477, 0.1787, 0], ["Mg", "2a", 0, 0.344, 0.4878], ["Si", "2a", 0, 0.6788, 0.9907], ["S", "2a", 0, 0.3567, 0.888], ["S", "2a", 0, 0.698, 0.3394], ["S", "4b", 0.229, 0.8403, 0.8673]], "relaxed_in": "vdW-DF-cx", "starting_structure": "a measured one from the Crystallography Open Database", "before_relaxation": {"space_group": "Pmn2_1", "cell": {"a": 7.563, "b": 6.448, "c": 6.179}, "sites": [["Cu", "4b", 0.2474, 0.1775, 0], ["Mg", "2a", 0, 0.3456, 0.4927], ["Si", "2a", 0, 0.6773, 0.9934], ["S", "2a", 0, 0.3632, 0.8857], ["S", "2a", 0, 0.6917, 0.3361], ["S", "4b", 0.2286, 0.8357, 0.8725]]}}, "values": {"volume_Å3_per_atom": 18.55, "density_g_per_cm3": 3.44, "formation_energy_eV_per_atom": -0.746, "band_gap_eV": 1.78, "least_direct_gap_eV": 1.78, "magnetic_order": "none"}, "measured": ["Measured at an unlisted temperature: a = 7.563 Å, b = 6.448 Å and c = 6.179 Å (Liu et al., Journal of Solid State Chemistry, 2013; COD 1562593). The relaxed volume is 1.5% smaller. In the measured cell, the relaxed fractional coordinates put every atom within 0.05 Å of its measured place."], "notes_on_the_results": {"notes": ["Relaxed Cu₂MgSiS₄: space group Pmn2_1, 16 atoms in the primitive cell, 18.55 Å³ per atom, 3.44 g/cm³", "Neighbours: Cu has 4 S (1 at 2.27, 2 at 2.29 and 1 at 2.31 Å) [CuS₄ tetrahedron, angles 103 to 113°]. Mg has 4 S (1 at 2.44 and 3 at 2.47 Å) [MgS₄ tetrahedron]. Si has 4 S at 2.15 Å [SiS₄ tetrahedron]. S1 has 1 Si at 2.15 Å, 2 Cu at 2.29 Å and 1 Mg at 2.47 Å. S2 has 1 Si at 2.15 Å, 2 Cu at 2.29 Å and 1 Mg at 2.44 Å. S3 has 1 Si at 2.15 Å, 2 Cu at 2.27 and 2.31 Å and 1 Mg at 2.47 Å. The shortest Cu–Mg distance is 3.59 Å, Cu–Si 3.69 Å, Mg–Si 3.74 Å and Cu–Cu 3.74 Å.", "Formation energy: −0.746 eV per atom, from fcc Cu (space group Fm-3m), hcp Mg (space group P6_3/mmc), Si (space group Fd-3m) and orthorhombic S₈ (space group Fddd).", "Magnetism: no moments survive from a start with parallel spins.", "Band gap (vdW-DF-cx): 1.78 eV, direct, at Γ."]}, "run_times": {"this_calculation": ["VASP, vdW-DF-cx single point, 2 runs (16 atoms): 76 s (72 k-points) and 1.7 min (3×3×3 k-mesh, spin-polarised, light settings) on 32 vCPUs (AMD EPYC).", "The learned potential PET-OMat, finite-difference Hessian to precondition DFT's relaxation (16 atoms): 10 s on 4 vCPUs (AMD EPYC).", "VASP, vdW-DF-cx relaxation (16 atoms, 3×3×3 k-mesh, 3 steps): 1.8 min on 32 vCPUs (AMD EPYC).", "VASP, vdW-DF-cx single point with band energies (16 atoms, 36 k-points, bands at 76 k-points): 2.1 min on 32 vCPUs (AMD EPYC).", "Together these used 3.7 vCPU-hours."]}}